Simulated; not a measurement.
{"formula": "La3CuSnSe7", "space_group": "P6_3", "property": "point defect", "of": {"defect": "Zr on La's site"}, "method": {"name": "DD-RSH-CAM supercell at one k-point, with the atoms held where r²SCAN+rVV10 left them after a search in PBEsol, and corrected for its size", "program": "VASP 6.6.1, with our DFT code for the band gap and the permittivities, and pydefect 0.10.1 for the correction", "known_error": "Seventeen donors' levels were 0.19 eV from measured ones on average, but the six deeper than 0.1 eV were 0.4 off and the worst 1.7."}, "notes": ["Charges from +1 to −1 were calculated, in a supercell of 48 atoms whose images lie 10.7 Å apart. There, at one mean-value k-point, away from Γ, VASP relaxed eleven defect structures with PBEsol, and then, with r²SCAN+rVV10, the best at each charge that the defect held. A relaxation stops, often at its first step in the second functional, once it is predicted to gain under 4 meV more in the first or 8 meV in the second, and that gain is counted. One that runs out of steps may have up to 50 meV left. The size correction (after Kumagai and Oba) uses a static permittivity of 15.6 to 19.4 by axis.", "Only the nearest neighbours are listed, so longer bonds may be left out.", "The remaining notes are on the crystal's structure and ground state.", "r²SCAN+rVV10 puts Cu's and Ag's filled d levels too high, so such a compound's gap is typically 0.6 to 1.1 eV too narrow, and can close."], "caution": "Some of these results are doubtful; see the notes after them.", "structure": {"cell": {"a": 10.719, "c": 6.313}, "sites": [["La", "6c", 0.1372, 0.3561, 0], ["Cu", "2a", 0, 0, 0.4624], ["Sn", "2b", "1/3", "2/3", 0.5805], ["Se", "2b", "1/3", "2/3", 0.1865], ["Se", "6c", 0.0858, 0.5702, 0.7452], ["Se", "6c", 0.099, 0.2532, 0.475]], "relaxed_in": "r²SCAN+rVV10", "starting_structure": "a calculated one from the Materials Project"}, "values": {"host_band_gap_eV": 2.43, "stable_charges": [1, 0, -1], "transition_levels": [{"charges": "+1/0", "above_valence_band_eV": 1.8, "below_conduction_band_eV": 0.64}, {"charges": "0/-1", "above_valence_band_eV": 2.11, "below_conduction_band_eV": 0.32}]}, "ground_state": {"method": "r²SCAN+rVV10", "program": "our DFT code", "energy_above_hull_meV_per_atom": 0, "magnetic_order": "none"}, "notes_on_the_results": {"notes": ["VASP then ran DD-RSH-CAM on four of the defect's structures and on the perfect cell, with the atoms held. Those are the states that were stable in r²SCAN or might become so, with any other spin that lay lowest in PBEsol but that neither of the two could hold, and the hybrid hasn't tested any other charge. The valence-band top is the perfect cell's highest level, moved by r²SCAN's step from its k-point to the true top, and the gap of 2.4 eV is DD-RSH-CAM's by our DFT code. These values leave out spin–orbit coupling, which narrows the ground state's gap by 0.08 eV. DD-RSH-CAM's share of exact exchange falls from 100% at short range to 12% at long range, which is the inverse of the crystal's electronic permittivity, and is half way between at 0.4 Å. In our tests DD-RSH-CAM gives Cu₂O its measured gap, but makes those of CuCl, CuBr and CuI 0.5 to 0.8 eV too wide.", "As the Fermi level rises through the gap, the defect's charge goes from +1 to 0, then −1. (+1/0) lies 1.80 eV above the valence-band top and 0.64 eV below the conduction-band bottom. (0/−1) lies 2.11 eV above the valence-band top and 0.32 eV below the conduction-band bottom.", "Counting from the valence-band top, the study from r²SCAN+rVV10's energies, in HSE06's gap of 2.2 eV, has (+1/0) at 1.65 eV; (0/−1) at 1.73 eV. That puts (+1/0) 0.53 eV and (0/−1) 0.45 eV below HSE06's conduction-band bottom.", "At a charge of +1, it has 8 Se at 2.71 to 3.39 Å and 1 Cu at 3.14 Å, where La had 8 Se at 2.96 to 3.45 Å and 1 Cu at 3.34 Å. At a charge of 0, with one unpaired electron and 84% of the atoms' spin on one Zr, it has 8 Se at 2.83 to 3.44 Å and 1 Cu at 3.33 Å, where La had 8 Se at 2.96 to 3.45 Å and 1 Cu at 3.34 Å. At a charge of −1, it has 7 Se at 2.58 to 3.19 Å and 1 Cu at 3.29 Å, where La had 8 Se at 2.96 to 3.45 Å and 1 Cu at 3.34 Å (of which 1 Se is now 3.77 Å away), and one Se atom has moved 1.1 Å off its site.", "Where Zr has a partly filled d or f shell, its levels are less sure, since its structures and spins come from semilocal functionals, and a hybrid too can misplace such a shell. At a charge of −1 the extra electrons spread widely from each of the search's usual starting structures that settled in PBEsol, whose conduction band lies too low. So four distorted starting structures were relaxed again at a k-point where that band lies 0.25 eV higher. The lowest structure that kept those electrons localised was relaxed in r²SCAN+rVV10 at the usual k-point, and kept them there too."]}, "run_times": {"this_property": ["Our DFT code, r²SCAN DFPT permittivity and Born charges with their ground state (24 atoms, 45 k-points, further k-points of its own for the field's response): 12 min on 4 vCPUs (Intel Xeon Platinum 8259CL).", "Our DFT code, RPA@r²SCAN dielectric matrix at one q-point with its ground state (24 atoms, 2 k-points, 2,621 empty bands, 100 eV screening cutoff): 3.3 min on 16 vCPUs (AMD EPYC).", "Our DFT code, DD-RSH-CAM single point (24 atoms, 36 k-points): 6.0 min on 32 vCPUs (AMD EPYC).", "Our DFT code, DD-RSH-CAM's screened stand-in single point with band energies (24 atoms, 36 k-points, bands at 3 k-points): 8.0 min on 32 vCPUs (AMD EPYC).", "Our DFT code, r²SCAN single point, 2 runs (24 atoms): 25 s (36 k-points) and 38 s (96 k-points) on 4 vCPUs (Intel Xeon 6975P-C).", "Our DFT code, r²SCAN single point with band energies, 3 runs (24 atoms): from 46 s (45 k-points, bands at 4 k-points) to 82 s (36 k-points, bands at 38 k-points) on 4 vCPUs (AMD EPYC), summing to 3.1 min.", "Our DFT code, HSE06 single point with band energies (24 atoms, 36 k-points, bands at 3 k-points): 8.8 min on 32 vCPUs (AMD EPYC).", "Our DFT code, r²SCAN DFPT Γ-point phonons, permittivity and Born charges with their ground state (24 atoms, 45 k-points, further k-points of its own for the field's response): 54 min on 4 vCPUs (AMD EPYC 7R43).", "pydefect, finite-size charge corrections, 16 runs: 2 to 3 s each on 4 vCPUs (AMD EPYC), summing to 41 s.", "Its runs, timed or not, include those on the perfect crystal, and the semilocal search for the defect's structures."]}}